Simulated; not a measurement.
{"formula": "Ba3Zn11", "space_group": "Immm", "property": "Bader charges", "method": {"name": "r²SCAN, with Bader's analysis of the density", "program": "our DFT code", "known_error": "In our tests on over 100 crystals, our DFT code's and VASP's mean charges of an element differed by 0.01 e in the median, and by about 0.3 e at most, in perchlorates, where our DFT code's match a calculation with all the electrons."}, "notes": ["Sites are numbered by element in the order of the structure's list, and are given only where an element's atoms differ by 0.05 e or more.", "A Bader charge is not an oxidation state: in a salt it's usually smaller, and in an alloy it also counts how the atoms share the space.", "Our own script averages the atoms' charges, and gives any maximum of the density on a bond between two like atoms of a non-metal or metalloid to those atoms.", "Electrons between the atoms, as in an electride, count as an atom's unless the density has a maximum there."], "values": {"mean_charges_e": {"Ba": 1.17, "Zn": -0.32}, "charges_of_unlike_sites_e": {"Zn1": -0.37, "Zn2": -0.24, "Zn3": -0.27, "Zn4": -0.39}, "mean_basin_volumes_Å3": {"Ba": 29.1, "Zn": 20.8}}, "structure": {"cell": {"a": 4.397, "b": 11.41, "c": 12.592}, "sites": [["Ba", "2a", 0, 0, 0], ["Ba", "4i", 0, 0, 0.2986], ["Zn", "2d", 0.5, 0, 0.5], ["Zn", "4h", 0, 0.2406, 0.5], ["Zn", "8l", 0, 0.2928, 0.1035], ["Zn", "8l", 0, 0.2997, 0.3082]], "relaxed_in": "r²SCAN", "starting_structure": "a calculated one from the Alexandria database"}, "ground_state": {"method": "r²SCAN", "program": "our DFT code", "energy_above_hull_meV_per_atom": 62, "magnetic_order": "none"}, "run_times": {"this_property": ["Our DFT code, r²SCAN single point with Bader charges (14 atoms, 288 k-points): 37 s on 16 vCPUs (Intel Xeon)."]}}